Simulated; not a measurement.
{"formula": "Y(SeO4)Cl", "space_group": "C2/m", "property": "refractive index and optical absorption", "method": {"name": "r²SCAN by independent particles, moved to HSE06's gap, without excitons, local fields, phonons or spin–orbit coupling", "program": "dft", "known_error": "In our tests on 54 crystals with direct gaps over 1.2 eV, it missed the refractive index measured below the gap by 3% on average, while Abbe numbers were about a quarter too high, and absorption near the edge was often only half the measured."}, "notes": ["Local fields, which are strong in a molecule or a molecular ion, would lower the index most along its bonds, and can halve the birefringence.", "The remaining notes are on the crystal's structure and ground state.", "The gap in r²SCAN is typically 20 to 30% too narrow, by our tests."], "values": {"refractive_index_at_long_wavelengths": 1.79, "electronic_permittivity": 3.21, "refractive_index_at_589_nm": 1.82, "refractive_index_at_589_nm_by_polarisation": {"along b": 1.74, "at 3° from c": 1.84, "nearly perpendicular to the bc plane": 1.87}, "birefringence_at_long_wavelengths": 0.117, "birefringence_at_589_nm": 0.126, "abbe_number": 44, "onset_of_direct_absorption_at_1_per_μm_eV": 5.06, "onset_above_band_gap_eV": 0.44, "onset_of_direct_absorption_at_10_per_μm_eV": 6.12, "direct_absorption_at_589_nm_per_μm": 0, "efficiency_of_an_ideal_solar_cell_0.5_μm_thick_by_direct_absorption_percent": 0.0}, "structure": {"cell": {"a": 9.9, "b": 7.064, "c": 6.609, "beta": 104.56}, "sites": [["Y", "4i", 0.2231, 0, 0.1273], ["Se", "4i", 0.3638, 0, 0.7307], ["Cl", "4i", 0.0204, 0, 0.7646], ["O", "4i", 0.2774, 0, 0.4884], ["O", "4i", 0.4694, 0, 0.241], ["O", "8j", 0.1873, 0.3223, 0.1397]], "relaxed_in": "r²SCAN", "starting_structure": "a calculated one from the Open Quantum Materials Database"}, "ground_state": {"method": "r²SCAN", "program": "dft", "energy_above_hull_meV_per_atom": 0, "magnetic_order": "none"}, "notes_on_the_results": {"notes": ["Every transition is moved up by 1.02 eV, which makes the least direct gap 4.62 eV, as in HSE06. That is also its band gap.", "The transition across r²SCAN's least direct gap, at Γ, is weak: its Kane energy 2|p|²/m is 0.24 eV, as a mean over polarisations. The first transition at that point whose mean Kane energy is 1 eV or more lies 0.92 eV higher.", "Direct absorption that is under 1 per μm, but can still matter in a thick piece, begins at the least direct gap of 4.62 eV.", "Some polarisation reaches 1 per μm at 4.67 eV, and at 5.17 eV all of them do, a spread of 0.50 eV. The first polarisation lies perpendicular to the ab plane and the last at 9° from c, 22° apart. In between, the strongest absorption falls back to 1.0 per μm, at 5.05 eV.", "Up to 12 eV, the mean ε₂, smoothed by 0.1 eV, has peaks of 4.4 at 8.6 eV and 4.5 at 11.7 eV.", "The onsets share the error of HSE06's gap. In our tests on crystals other than halides to which it gave 4 to 6 eV, HSE06 missed 14 measured band gaps by 0.4 eV on average, nearly always too narrow, and 28 edges of absorption by as much, either way."]}, "run_times": {"this_property": ["HSE06 single point with band energies (14 atoms, 3×3×3 k-mesh, bands at 8 k-points): 20 s on 16 vCPUs (Intel Xeon).", "r²SCAN single point with independent-particle optics (14 atoms, 84 k-points, 115 bands, k·p interpolation between the k-points): 64 s on 4 vCPUs (Intel Xeon).", "r²SCAN single point with independent-particle optics (14 atoms, 84 k-points, 1 k-point for the optics, 36 empty bands): 26 s on 4 vCPUs (Intel Xeon).", "Together these used 11 vCPU-minutes."]}}